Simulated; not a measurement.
{"material": "amorphous Zn₀.₈Sr₀.₂O₁ on GaN", "family": "amorphous insulators on GaN and silicon carbide", "design": {"channel": "GaN", "host": "Zn", "guest": "Sr", "share": 0.2, "nitrogen": 0}, "what": "one cell of amorphous Zn₀.₈Sr₀.₂O₁", "formula": "Sr13Zn52O65", "method": "Quenched from the melt with the learned potential PET-MAD, which also gave the vibrations, and relaxed with its cell in r²SCAN (our DFT code). The gap with vibrations is from one snapshot, so its difference from the gap at rest is noisy. A gap is at Γ. It passes over one filled level for every 20 anions, and up to as many empty ones that are spread over fewer than ten atoms. The optical permittivity is from r²SCAN in VASP.", "check_against_measurements": {"summary": "Barriers for holes were compared with 18 photoemission values from three groups, mostly of simple oxides on GaN. A change of insulator within one group's values was 0.63 eV off, against 1.03 eV for predicting no change, but among the metal oxides alone it was hardly better than predicting no change. Barriers for electrons failed the same check (1.6 eV off, no better than no change), and oxynitrides, the interface's own dipole and the other properties are unchecked.", "properties": {"barrier for holes": {"bar": "missed, with an error in a change of 0.63 eV, where 0.5 was allowed and predicting no change gives 1.03", "least_change_taken_as_resolved": "0.65 eV"}}, "failed": {"barrier for electrons": "an error in a change of 1.63 eV, against a bar of 0.50 and 1.60 for predicting no change"}}, "known_limit": "Against 12 measured cases on GaN and SiC, ten of this method's conduction edges were within about 0.8 eV, as often high as low. MgO's was about 3 eV too low, and that of an oxide of Al and Ti 1.5 eV too high. So a change in the barrier for electrons between insulators was no better than predicting none.", "caveats": ["By our own rule, a cell is partly crystallised if its cations' strongest Bragg peak is over half a perfect crystal's. Glassy ones have 0.15 to 0.4 of it, and some lie between.", "The hybrid's gaps of these glasses can miss those of real films by about 2 eV either way. Silica's is 9.9 eV against a measured 8.9 (Afanas'ev and Stesmans, 2000), and MgO's barriers on GaN are 2.3 eV for holes and 0.1 for electrons, against a measured 1.2 and 2.8 (Supardan and colleagues, 2019)."], "quench_ps": 15.3, "partly_crystallised": false, "density_g_cm3": 5.202, "optical_permittivity_zz": 3.963, "gap_ev": {"r2scan": 1.576, "hse06": 2.729, "dielectric_dependent_pbe0": 3.471, "dielectric_dependent_pbe0_with_vibrations": 3.273}, "cations": {"Sr": {"anions_around": 6.077, "median_bond_angstrom": 2.547}, "Zn": {"anions_around": 3.865, "median_bond_angstrom": 1.974}}, "largest_force_left_ev_angstrom": 0.028, "structure_from_learned_potential": {"lattice_angstrom": [[12.165, 0.0, 0.0], [0.0, 12.165, 0.0], [0.0, 0.0, 12.165]], "sites_fractional": [["Zn", 0.7768, 0.5011, 0.0192], ["Zn", 0.1085, 0.2825, 0.7835], ["Zn", 0.0364, 0.6211, 0.0036], ["O", 0.5113, 0.4357, 0.2921], ["O", 0.6646, 0.9523, 0.0813], ["Sr", 0.6272, 0.3259, 0.9875], ["Zn", 0.0592, 0.7714, 0.7863], ["Sr", 0.133, 0.3177, 0.055], ["O", 0.953, 0.8228, 0.8985], ["O", 0.7388, 0.6488, 0.4477], ["Zn", 0.8479, 0.7686, 0.007], ["Sr", 0.627, 0.708, 0.6], ["Zn", 0.2842, 0.7651, 0.9212], ["O", 0.2227, 0.1427, 0.1105], ["O", 0.4492, 0.0437, 0.1366], ["O", 0.4672, 0.6638, 0.4204], ["O", 0.3537, 0.4167, 0.4847], ["Zn", 0.0967, 0.1804, 0.5402], ["Zn", 0.4696, 0.9427, 0.282], ["O", 0.0054, 0.2242, 0.6731], ["Sr", 0.5448, 0.6882, 0.0553], ["O", 0.8818, 0.0473, 0.7984], ["O", 0.7973, 0.6565, 0.707], ["O", 0.8793, 0.6144, 0.0394], ["O", 0.2348, 0.7517, 0.3815], ["Zn", 0.6202, 0.159, 0.6352], ["Zn", 0.2634, 0.2928, 0.4296], ["O", 0.4405, 0.8078, 0.1965], ["Zn", 0.072, 0.8939, 0.5248], ["Zn", 0.4023, 0.3584, 0.2085], ["O", 0.061, 0.7168, 0.1379], ["O", 0.4867, 0.03, 0.5518], ["O", 0.48, 0.3909, 0.8651], ["Zn", 0.099, 0.8606, 0.0949], ["Zn", 0.928, 0.1598, 0.2801], ["O", 0.057, 0.6161, 0.8428], ["Zn", 0.2312, 0.943, 0.7167], ["O", 0.9961, 0.0479, 0.5282], ["O", 0.3603, 0.2468, 0.3117], ["Sr", 0.5337, 0.2858, 0.4338], ["Zn", 0.003, 0.0423, 0.6873], ["O", 0.6277, 0.9828, 0.7968], ["Zn", 0.864, 0.9537, 0.4785], ["Zn", 0.3507, 0.3336, 0.9115], ["O", 0.9941, 0.8384, 0.6565], ["O", 0.6789, 0.3853, 0.5318], ["O", 0.1055, 0.3215, 0.4544], ["Zn", 0.6102, 0.673, 0.3582], ["Zn", 0.1409, 0.5933, 0.2015], ["Zn", 0.3332, 0.0265, 0.4965], ["O", 0.2256, 0.919, 0.5564], ["Sr", 0.9172, 0.4876, 0.7753], ["Zn", 0.7743, 0.3261, 0.236], ["Zn", 0.0733, 0.4416, 0.5653], ["O", 0.9727, 0.3008, 0.8935], ["Sr", 0.2653, 0.0669, 0.9301], ["O", 0.9908, 0.9906, 0.0508], ["O", 0.7306, 0.224, 0.742], ["Zn", 0.6897, 0.8552, 0.2134], ["O", 0.6634, 0.6969, 0.2164], ["O", 0.1463, 0.4191, 0.7061], ["O", 0.5562, 0.6208, 0.7822], ["O", 0.361, 0.6298, 0.9637], ["Zn", 0.9488, 0.8989, 0.2731], ["O", 0.6562, 0.2016, 0.234], ["Zn", 0.9992, 0.9766, 0.8957], ["O", 0.1418, 0.5129, 0.062], ["Zn", 0.3894, 0.902, 0.0778], ["Sr", 0.8096, 0.8591, 0.7527], ["O", 0.7992, 0.3566, 0.0837], ["Zn", 0.1852, 0.5652, 0.7805], ["Sr", 0.8382, 0.261, 0.5432], ["O", 0.0371, 0.5486, 0.3217], ["O", 0.3426, 0.3747, 0.0698], ["O", 0.9882, 0.2084, 0.1471], ["Zn", 0.1391, 0.6312, 0.4082], ["O", 0.3305, 0.9967, 0.3378], ["O", 0.6199, 0.9493, 0.3288], ["O", 0.2405, 0.8815, 0.0213], ["O", 0.1545, 0.586, 0.5549], ["Zn", 0.6147, 0.9035, 0.9367], ["Zn", 0.8281, 0.9956, 0.0684], ["O", 0.1166, 0.0235, 0.7985], ["O", 0.8574, 0.0304, 0.328], ["O", 0.8825, 0.2895, 0.3523], ["O", 0.0965, 0.9509, 0.2413], ["Zn", 0.6317, 0.5035, 0.2159], ["Zn", 0.9836, 0.4089, 0.3756], ["O", 0.2231, 0.791, 0.7773], ["O", 0.2597, 0.1687, 0.5425], ["Zn", 0.7084, 0.0923, 0.3377], ["Zn", 0.6227, 0.97, 0.4983], ["Zn", 0.3032, 0.5309, 0.0729], ["Zn", 0.7267, 0.0942, 0.8471], ["O", 0.8449, 0.8481, 0.1605], ["O", 0.7661, 0.4771, 0.2912], ["Zn", 0.8889, 0.2129, 0.792], ["Zn", 0.3624, 0.713, 0.2914], ["Zn", 0.2073, 0.8959, 0.3326], ["O", 0.3032, 0.5689, 0.2399], ["O", 0.2255, 0.2568, 0.8828], ["Zn", 0.4299, 0.5404, 0.8455], ["O", 0.9664, 0.8285, 0.4166], ["Zn", 0.4905, 0.9692, 0.7058], ["O", 0.7655, 0.1336, 0.9968], ["Zn", 0.327, 0.1194, 0.2229], ["Zn", 0.4816, 0.7593, 0.8084], ["Sr", 0.3086, 0.7323, 0.5843], ["Zn", 0.6031, 0.0876, 0.1372], ["Zn", 0.0864, 0.0801, 0.1444], ["O", 0.6172, 0.5063, 0.0633], ["Zn", 0.7571, 0.49, 0.4523], ["O", 0.7036, 0.7638, 0.9276], ["O", 0.3283, 0.5664, 0.7228], ["Zn", 0.8871, 0.2415, 0.023], ["O", 0.7418, 0.4665, 0.8626], ["Zn", 0.3707, 0.1707, 0.6609], ["Sr", 0.8708, 0.6485, 0.2405], ["Zn", 0.7093, 0.625, 0.8376], ["Sr", 0.6091, 0.4068, 0.7133], ["O", 0.3561, 0.0433, 0.7531], ["O", 0.4968, 0.2547, 0.6409], ["O", 0.9179, 0.4645, 0.5357], ["O", 0.4717, 0.8166, 0.6663], ["O", 0.69, 0.1299, 0.4937], ["Sr", 0.9132, 0.6801, 0.5467], ["O", 0.7429, 0.8865, 0.5559], ["Zn", 0.4028, 0.5197, 0.3753], ["O", 0.4618, 0.8453, 0.9385], ["Zn", 0.2816, 0.4674, 0.6098]]}, "structure_after_r2scan": {"lattice_angstrom": [[11.916, -0.078, -0.016], [-0.078, 12.255, 0.116], [-0.016, 0.116, 12.195]], "sites_fractional": [["Zn", 0.7859, 0.4823, 0.022], ["Zn", 0.0994, 0.2858, 0.7807], ["Zn", 0.0489, 0.6099, 0.9922], ["O", 0.5157, 0.4559, 0.3095], ["O", 0.6972, 0.9689, 0.0854], ["Sr", 0.572, 0.3595, 0.9779], ["Zn", 0.0547, 0.7728, 0.7844], ["Sr", 0.0698, 0.3098, 0.0588], ["O", 0.9467, 0.8202, 0.8921], ["O", 0.7381, 0.6456, 0.4571], ["Zn", 0.8543, 0.7594, 0.0067], ["Sr", 0.6196, 0.6912, 0.6099], ["Zn", 0.28, 0.7742, 0.9158], ["O", 0.2052, 0.1621, 0.123], ["O", 0.4566, 0.0528, 0.1344], ["O", 0.4746, 0.6716, 0.434], ["O", 0.3704, 0.4076, 0.51], ["Zn", 0.0989, 0.1862, 0.5427], ["Zn", 0.4723, 0.948, 0.2735], ["O", 0.0036, 0.222, 0.6706], ["Sr", 0.5376, 0.6807, 0.062], ["O", 0.8698, 0.0461, 0.8097], ["O", 0.7925, 0.6522, 0.7192], ["O", 0.8865, 0.6049, 0.0253], ["O", 0.2468, 0.7491, 0.3759], ["Zn", 0.6206, 0.1418, 0.6137], ["Zn", 0.2705, 0.3029, 0.432], ["O", 0.4405, 0.8085, 0.1994], ["Zn", 0.0672, 0.899, 0.5241], ["Zn", 0.3877, 0.4065, 0.2179], ["O", 0.0805, 0.6993, 0.1249], ["O", 0.4939, 0.0246, 0.5538], ["O", 0.4215, 0.3945, 0.8097], ["Zn", 0.1115, 0.8472, 0.1005], ["Zn", 0.9188, 0.1454, 0.2829], ["O", 0.0601, 0.615, 0.8309], ["Zn", 0.2276, 0.948, 0.7154], ["O", 0.9931, 0.0519, 0.5263], ["O", 0.3573, 0.2717, 0.3023], ["Sr", 0.5392, 0.2833, 0.4166], ["Zn", 0.9936, 0.0328, 0.6871], ["O", 0.6243, 0.9781, 0.8063], ["Zn", 0.8428, 0.987, 0.4958], ["Zn", 0.316, 0.349, 0.9203], ["O", 0.9857, 0.8572, 0.6605], ["O", 0.6771, 0.3811, 0.5245], ["O", 0.1137, 0.3314, 0.4617], ["Zn", 0.6183, 0.6875, 0.3631], ["Zn", 0.1512, 0.5766, 0.2029], ["Zn", 0.3359, 0.033, 0.4936], ["O", 0.2257, 0.9257, 0.5532], ["Sr", 0.9098, 0.487, 0.7801], ["Zn", 0.7846, 0.3243, 0.2377], ["Zn", 0.0862, 0.4569, 0.5623], ["O", 0.9446, 0.2991, 0.8893], ["Sr", 0.2499, 0.0753, 0.9367], ["O", 0.0222, 0.9702, 0.0428], ["O", 0.7291, 0.2159, 0.7192], ["Zn", 0.7019, 0.8545, 0.2097], ["O", 0.6687, 0.6969, 0.2191], ["O", 0.1601, 0.4153, 0.7019], ["O", 0.5538, 0.6239, 0.7979], ["O", 0.3547, 0.638, 0.9507], ["Zn", 0.9564, 0.8832, 0.292], ["O", 0.6662, 0.2014, 0.24], ["Zn", 0.9951, 0.9714, 0.8916], ["O", 0.1395, 0.4914, 0.0614], ["Zn", 0.3965, 0.9066, 0.0778], ["Sr", 0.7951, 0.8593, 0.759], ["O", 0.8542, 0.3612, 0.099], ["Zn", 0.1742, 0.5846, 0.7281], ["Sr", 0.8441, 0.2644, 0.5376], ["O", 0.0491, 0.5493, 0.324], ["O", 0.3859, 0.3941, 0.0554], ["O", 0.9238, 0.139, 0.1253], ["Zn", 0.1116, 0.6681, 0.4137], ["O", 0.3384, 0.0113, 0.3352], ["O", 0.6216, 0.9341, 0.3308], ["O", 0.2486, 0.8864, 0.0186], ["O", 0.1164, 0.6175, 0.5684], ["Zn", 0.6278, 0.9063, 0.9535], ["Zn", 0.8648, 0.9869, 0.0947], ["O", 0.1134, 0.0283, 0.7951], ["O", 0.8582, 0.0084, 0.3308], ["O", 0.9064, 0.2807, 0.3446], ["O", 0.1029, 0.9407, 0.2457], ["Zn", 0.6423, 0.5126, 0.2309], ["Zn", 0.9918, 0.4113, 0.3782], ["O", 0.2206, 0.7956, 0.7713], ["O", 0.2628, 0.1709, 0.5394], ["Zn", 0.7038, 0.0766, 0.3282], ["Zn", 0.6165, 0.9449, 0.4971], ["Zn", 0.2958, 0.5313, 0.0505], ["Zn", 0.7004, 0.109, 0.8422], ["O", 0.8622, 0.834, 0.1662], ["O", 0.7814, 0.4713, 0.2973], ["Zn", 0.8831, 0.204, 0.7834], ["Zn", 0.3682, 0.6963, 0.2882], ["Zn", 0.2239, 0.8963, 0.3348], ["O", 0.3172, 0.5611, 0.2161], ["O", 0.1932, 0.261, 0.9017], ["Zn", 0.4097, 0.5559, 0.826], ["O", 0.0039, 0.7959, 0.4156], ["Zn", 0.4869, 0.9688, 0.7146], ["O", 0.6822, 0.1863, 0.979], ["Zn", 0.331, 0.1385, 0.2193], ["Zn", 0.4923, 0.7673, 0.8189], ["Sr", 0.3143, 0.7425, 0.5752], ["Zn", 0.6147, 0.1086, 0.1109], ["Zn", 0.0857, 0.0677, 0.1498], ["O", 0.6326, 0.5065, 0.0776], ["Zn", 0.7661, 0.4913, 0.4568], ["O", 0.7024, 0.7607, 0.9404], ["O", 0.3303, 0.5802, 0.6905], ["Zn", 0.8354, 0.237, 0.0094], ["O", 0.7272, 0.4589, 0.8686], ["Zn", 0.3712, 0.1681, 0.6607], ["Sr", 0.8856, 0.6359, 0.2282], ["Zn", 0.7075, 0.6203, 0.8531], ["Sr", 0.61, 0.3867, 0.7047], ["O", 0.3544, 0.0476, 0.7606], ["O", 0.5024, 0.2431, 0.6256], ["O", 0.9197, 0.4605, 0.5349], ["O", 0.4806, 0.818, 0.6732], ["O", 0.7148, 0.1064, 0.489], ["Sr", 0.907, 0.689, 0.5596], ["O", 0.744, 0.8745, 0.5585], ["Zn", 0.4385, 0.5208, 0.431], ["O", 0.4744, 0.8459, 0.95], ["Zn", 0.3236, 0.4227, 0.6602]]}, "run_times": ["r²SCAN and HSE06 on the channel's crystal in our DFT code (4 atoms): 11 s on 16 vCPUs (Intel Xeon).", "melt, quench and vibrations of the glass with PET-MAD, 6 runs (130 atoms): 2,488 to 2,893 s each on 4 vCPUs (AMD EPYC).", "r²SCAN relaxation of the glass in our DFT code, 6 runs (130 atoms): 944 to 1,927 s each on 16 vCPUs (Intel Xeon).", "levels of the glass in our DFT code, once with HSE06 and twice with dielectric-dependent PBE0, 6 runs (130 atoms): 876 to 1,721 s each on 16 vCPUs (Intel Xeon).", "melt and quench of the insulator on the channel with PET-MAD, 10 runs (317 atoms): 658 to 2,556 s each on 16 vCPUs (AMD EPYC, Intel Xeon).", "r²SCAN relaxation of the stack in our DFT code, 10 runs (407 atoms): 626 to 1,497 s each on 16 vCPUs (Intel Xeon)."]}